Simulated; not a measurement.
{"formula": "YMgInS4", "space_group": "Imma", "property": "point defect", "of": {"defect": "Zn on In's site"}, "method": {"name": "HSE06 supercell at one k-point, with the atoms held where r²SCAN left them after a search in PBEsol, and corrected for its size", "program": "VASP 6.6.1, with our DFT code for the band gap and the permittivities, and pydefect 0.10.1 for the correction", "known_error": "Only two deep acceptors' levels were checked, which were 0.06 and 0.13 eV deeper than measured; it binds localised holes less deeply than our study in r²SCAN, by up to 2 eV in the widest gaps."}, "notes": ["Charges from +1 to −1 were calculated, in a supercell of 56 atoms whose images lie 11.0 Å apart. There, at one mean-value k-point, away from Γ, VASP relaxed ten defect structures with PBEsol, and then, with r²SCAN, the best at each charge that the defect held. A relaxation stops, often at its first step in the second functional, once it is predicted to gain under 4 meV more in the first or 8 meV in the second, and that gain is counted. One that runs out of steps may have up to 50 meV left. The size correction (after Kumagai and Oba) uses a static permittivity of 12.4 to 12.7 by axis.", "This Zn has no valence electron left to give once the defect's charge is −1, so at +1 the further holes are on the host's atoms. Only the nearest neighbours are listed, so longer bonds may be left out.", "The remaining notes are on the crystal's structure and ground state.", "The gap in r²SCAN is typically 20 to 30% too narrow, by our tests."], "structure": {"cell": {"a": 7.718, "b": 7.772, "c": 10.917}, "sites": [["Y", "4a", 0, 0, 0], ["Mg", "4c", 0.25, 0.25, 0.25], ["In", "4e", 0, 0.25, 0.6317], ["S", "8h", 0, 0.0213, 0.2485], ["S", "8i", 0.2446, 0.25, 0.0089]], "relaxed_in": "r²SCAN", "starting_structure": "a calculated one from the Alexandria database"}, "values": {"host_band_gap_eV": 1.72, "stable_charges": [1, -1], "transition_levels": [{"charges": "+1/-1", "above_valence_band_eV": 0.55, "below_conduction_band_eV": 1.17}]}, "ground_state": {"method": "r²SCAN", "program": "our DFT code", "energy_above_hull_meV_per_atom": 28, "magnetic_order": "none"}, "notes_on_the_results": {"notes": ["VASP then ran HSE06 on three of the defect's structures and on the perfect cell, with the atoms held. Those are the states that were stable in r²SCAN or might become so, and the hybrid hasn't tested any other charge. The valence-band top is the perfect cell's highest level, moved by r²SCAN's step from its k-point to the true top, and the gap of 1.7 eV is HSE06's by our DFT code.", "As the Fermi level rises through the gap, the defect's charge goes from +1 to −1. (+1/−1) lies 0.55 eV above the valence-band top and 1.17 eV below the conduction-band bottom. It takes more than one electron at once (negative U), and there the charge 0 lies 0.27 eV higher.", "Counting from the valence-band top, the study from r²SCAN's energies, in the same gap, has (+1/0) at 0.38 eV; (0/−1) at 0.55 eV. That study's energy at a charge of 0 isn't plain r²SCAN's, whose self-interaction tends to spread a carrier. The trapped hole's energy is taken from its orbital, as calculated in the same structure without that carrier.", "At a charge of −1, it has 4 S at 2.41 Å, where In had 4 S at 2.49 Å. At a charge of +1, it has 4 S at 2.32 to 2.58 Å, where In had 4 S at 2.49 Å, and lies 0.3 Å off the site, and 2 S atoms have moved 0.8 to 0.9 Å off their sites, and two S have formed a bond of 2.10 Å.", "With self-interaction taken out, the study in r²SCAN traps a hole 0.55 eV from the valence-band top, at a charge of 0. Methods can differ by half an eV or more on such a carrier, even on one structure."]}, "run_times": {"this_property": ["Our DFT code, r²SCAN single point (14 atoms, 3×3×3 k-mesh): 11 s on 4 vCPUs (Intel Xeon).", "Our DFT code, HSE06 single point (14 atoms, 48 k-points): 53 s on 16 vCPUs (Intel Xeon).", "Our DFT code, r²SCAN single point with band energies (14 atoms, 4×4×4 k-mesh, bands at 4 k-points): 18 s on 4 vCPUs (Intel Xeon).", "Our DFT code, r²SCAN DFPT Γ-point phonons, permittivity and Born charges with their ground state (14 atoms, 4×4×4 k-mesh, 5×5×5 k-mesh for the density and further k-points of its own for the field's response): 68 s on 16 vCPUs (AMD EPYC).", "pydefect, finite-size charge corrections, 18 runs: 2 s each on 4 vCPUs, summing to 36 s.", "Its runs, timed or not, include those on the perfect crystal, and the semilocal search for the defect's structures."]}}